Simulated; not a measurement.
{"formula": "Li2FeCl4", "space_group": "Cmmm", "property": "magnetic ground state among collinear orders", "method": {"name": "r²SCAN+U (U = 2.5 eV on Fe)", "program": "dft", "known_error": "On oxides and halides with a U in our tests, it told rightly whether a magnet has a net moment or is an antiferromagnet in 158 of 184, missed measured ordered moments by 0.3 μB on average, and gave an order to 10 of 11 that really have none. Its competing phases and elements may have used any of our builds. Put on one zero, their energies agreed within 0.13 meV per atom in nine of ten, but about one magnetic run in fifty ended in another state."}, "notes": ["The moments are spins alone, and a site's is that within a sphere whose radius is about 0.4 of its atom's shortest bond.", "A label such as Cl1 counts that element's sites, in the structure's order.", "In our tests on five chlorides and bromides, the gap in r²SCAN with a U was up to 1.5 eV too narrow."], "caution": "Some of these results are doubtful; see the notes after them.", "structure": {"cell": {"a": 7.334, "b": 10.155, "c": 3.66}, "sites": [["Li", "4e", 0.25, 0.25, 0], ["Fe", "2c", 0.5, 0, 0.5], ["Cl", "4g", 0.2654, 0, 0], ["Cl", "4j", 0, 0.2585, 0.5]], "relaxed_in": "r²SCAN+U (U = 2.5 eV on Fe)", "starting_structure": "a guess, made by putting other elements into a structure that a learned potential had relaxed, and scaling its cell"}, "values": {"magnetic_order": "antiferromagnetic", "kind_of_order_is_decided_in_this_method": true, "net_moment_μB_per_formula_unit": 0.0, "site_moments_μB": {"Fe": [3.6, -3.6], "Cl1": [0.05, -0.05], "Cl2": [0.04, -0.04]}, "list_of_orders": [{"order": "the ground state's order (spins opposed in none of the Fe–Fe pairs at 3.66 Å and all at 6.26 Å)", "energy_meV_per_magnetic_atom": -1.2}, {"order": "spins opposed in none of the Fe–Fe pairs at 3.66 Å and half at 6.26 Å", "energy_meV_per_magnetic_atom": -0.7}, {"order": "parallel spins", "energy_meV_per_magnetic_atom": 0}, {"order": "spins opposed in half of the Fe–Fe pairs at 3.66 Å and half at 6.26 Å", "energy_meV_per_magnetic_atom": 0.8}, {"order": "spins opposed in all of the Fe–Fe pairs at 3.66 Å and none at 6.26 Å", "energy_meV_per_magnetic_atom": 2.4}]}, "ground_state": {"method": "r²SCAN+U", "program": "dft", "energy_above_hull_meV_per_atom": 5}, "notes_on_the_results": {"notes": ["By their coarse meshes of k-points, the list's energies can be several meV off.", "The crystal lies 5 meV per atom above another structure of this formula, one from the Materials Project in space group Imma.", "Spins are parallel out to 3.66 Å, and opposed in all of the Fe–Fe pairs at 6.26 Å and in all at 7.25 Å. The spins form alternating (010) layers, 5.1 Å apart.", "This is the lowest state found from nine collinear starts. The list's distances and energies, per Fe, are from rougher runs with fewer k-points, on the structure relaxed from parallel spins. With the full k-points, and relaxed only where that promised a gain, this state lies 1.2 meV per Fe below parallel spins. Relaxing this order promised next to no gain, so its structure is the one to which the parallel start relaxed. The list leaves out further states, from +0.8 up.", "The electrons with a U may settle in several states, and this is the lowest that a search found in this cell."]}}